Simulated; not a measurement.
{"formula": "SmSbO4", "space_group": "P2_1/c", "property": "relaxed structure and formation energy", "method": {"name": "r²SCAN", "program": "our DFT code", "known_error": "On compounds of trivalent lanthanides with 4f in the core in our tests, it missed measured volumes by 1.5% and five formation enthalpies by 0.1 eV per atom on average. Its competing phases and elements may have used any of our builds. Put on one zero, their energies agreed within 0.13 meV per atom in nine of ten, but about one magnetic run in fifty ended in another state."}, "notes": ["A learned potential took the relaxation's first steps, and DFT finished it. No distortion of lower symmetry was looked for, except any that an order of spins or orbitals brings, so the crystal may be unstable against one.", "The values with spin–orbit coupling rest on a further run, with no atom moved. All the others leave it out. In our tests on six compounds, our DFT code and VASP differed by 0.01 eV per atom on average in the coupling's effect on the formation energy.", "The hull is built from a list of measured and predicted phases of these elements, in the same method. Most of those were relaxed by a learned potential and then loosely by DFT, which in a few left the potential's cell as it was.", "A label such as O1 counts that element's sites, in the structure's order.", "The formation energy is relative to rhombohedral Sm, rhombohedral Sb and O₂ molecules.", "Sm is calculated as trivalent, with its 4f electrons held in the core, so their moment and levels are left out. Its PAW file is pslibrary's, regenerated with an added f projector that was set by agreement with VASP.", "Holding 4f in the core leaves false steps in formation energy from one lanthanide to the next. In our tests against measurement, and relative to La₂O₃, the sesquioxides in plain r²SCAN are bound too weakly by 0.4 eV for each Pr, 0.25 for Nd and 0.1 for Sm, and too strongly by up to 0.1 for Tb to Er and 0.2 for Tm. Gd's and Lu's, with 4f in the valence, are 0.15 and 0.2 too weak on that scale. The steps are smaller in alloys. The energy above the hull mostly cancels these steps. A frozen 4f shell overstates the lanthanides' contraction. In our r²SCAN tests against measured cells, insulators' volumes were typically 2% too large with Pr or Nd and 1 to 2% too small with Dy to Tm, against 0.5% too large with Y, La or Lu. Sm's empty 4f level may really lie below the conduction band, and narrow the gap.", "The gap in r²SCAN is usually too narrow, unless a real 4f level lies inside it.", "Its values with spin–orbit coupling are our DFT code's without it, plus the changes that VASP finds in r²SCAN, since our DFT code can't add it with our PAW files that hold 4f electrons in the core."], "structure": {"cell": {"a": 7.641, "b": 5.447, "c": 7.596, "beta": 99.67}, "sites": [["Sm", "4e", 0.1478, 0.2251, 0.396], ["Sb", "4e", 0.3368, 0.731, 0.1966], ["O", "4e", 0.1183, 0.5224, 0.1735], ["O", "4e", 0.1742, 0.4996, 0.626], ["O", "4e", 0.3317, 0.6332, 0.9427], ["O", "4e", 0.4373, 0.0909, 0.8013]], "relaxed_in": "r²SCAN", "before_relaxation": {"source": "a calculated one from the Materials Project", "space_group": "P2_1/c", "cell": {"a": 7.64, "b": 5.449, "c": 7.592, "beta": 99.68}, "sites": [["Sm", "4e", 0.1475, 0.2256, 0.3958], ["Sb", "4e", 0.3369, 0.7308, 0.1964], ["O", "4e", 0.1185, 0.5222, 0.1731], ["O", "4e", 0.1735, 0.5001, 0.6257], ["O", "4e", 0.332, 0.6329, 0.9424], ["O", "4e", 0.4373, 0.0906, 0.8018]]}}, "values": {"formation_energy_eV_per_atom": -2.592, "energy_above_hull_meV_per_atom": 0, "band_gap_eV": 3.22, "gap_is_direct": false, "least_direct_gap_eV": 3.26, "density_g_per_cm3": 7.16, "volume_Å3_per_atom": 12.99, "magnetic_order_without_4f_moments": "none", "formation_energy_with_spin_orbit_eV_per_atom": -2.581, "band_gap_with_spin_orbit_eV": 3.22, "least_direct_gap_with_spin_orbit_eV": 3.26, "dimensions_of_bonding": 3, "is_polar": false, "nearest_neighbours_Å": {"Sb–O": 1.94, "Sm–O": 2.28}, "neighbours": {"Sm": "8 O at 2.28 to 2.86 Å", "Sb": "6 O at 1.94 to 2.02 Å [SbO₆ octahedron, angles 78 to 99°]", "O1": "1 Sb at 2.00 Å and 3 Sm (1 at 2.30, 1 at 2.32 and 1 at 2.54 Å)", "O2": "1 Sb at 1.94 Å and 3 Sm (1 at 2.28, 1 at 2.43 and 1 at 2.86 Å)", "O3": "2 Sb at 2.00 and 2.02 Å (143° apart) and 1 Sm at 2.40 Å", "O4": "2 Sb at 1.98 and 2.02 Å (135° apart) and 1 Sm at 2.64 Å"}, "shortest_distances_of_other_pairs_Å": {"Sm–Sb": 3.52, "Sb–Sb": 3.69, "Sm–Sm": 3.81}, "lowest_mixture_of_other_formulas": [{"formula": "SmSb3O9", "space_group": "Cmcm", "share_of_atoms": 0.542, "formation_energy_eV_per_atom": -1.98, "structure_is_by_analogy": true}, {"formula": "Sm3SbO7", "space_group": "Cmcm", "share_of_atoms": 0.458, "formation_energy_eV_per_atom": -3.175, "structure_is_from": "the Materials Project"}], "energy_above_that_mixture_meV_per_atom": -65}, "notes_on_the_results": {"notes": ["Through its 8 O, Sm shares edges with 6 Sm and 4 Sb, and corners with 2 Sb. Through its 6 O, Sb shares edges with 4 Sm, and corners with 2 Sm and 4 Sb (Sb–O–Sb 135 to 143°).", "Learned potentials relaxed some other structures of this formula and put them higher, and DFT didn't calculate them, so one may still be lower. The nearest are in space groups C2/c and P-1, and are estimated to lie about 40 and 130 meV per atom higher.", "The relaxed crystal is itself among the listed phases, one from the Materials Project, and the Materials Project or the COD lists a sample in its space group.", "No moments survive from a start with parallel spins.", "The band gap is indirect, from a point near k = (0.37, 0, −0.52) to Γ. The least direct gap lies at Γ. Here k is in the reciprocal axes of the conventional cell.", "In VASP's r²SCAN, the gap with spin–orbit coupling is 3.20 eV, against 3.20 eV without it."]}, "run_times": {"relaxation_and_ground_state": ["The learned potential PET-OMat, first guess at the structure, which DFT may not use (24 atoms): 12 s on 4 vCPUs (Intel Xeon).", "Our DFT code, r²SCAN single point (24 atoms, 32 k-points, spin-polarised): 22 s on 4 vCPUs (AMD EPYC).", "Our DFT code, r²SCAN single point (24 atoms, 120 k-points): 11 s on 16 vCPUs (AMD EPYC).", "Our DFT code, r²SCAN relaxation (24 atoms, 32 k-points, 6 steps): 12 s on 16 vCPUs (AMD EPYC).", "Our DFT code, r²SCAN single point with band energies (24 atoms, 32 k-points, bands at 92 k-points): 14 s on 16 vCPUs (AMD EPYC).", "Our DFT code, r²SCAN single point with band energies (24 atoms, 32 k-points, bands at 16 k-points): 17 s on 4 vCPUs (AMD EPYC)."]}}